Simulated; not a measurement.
{"formula": "WOCl4", "space_group": "I4", "property": "Seebeck coefficient against doping and temperature", "of": {"carriers": "electrons"}, "method": {"name": "Boltzmann equation at a constant relaxation time, on HSE06's bands with spin–orbit coupling, as our own script fitted them to its levels and r²SCAN's", "program": "The DFT code and BoltzTraP2 26.3.1", "known_error": "In our only tests with gaps over 1 eV in r²SCAN, on three oxides and TiCoSb, whose gaps reach 2.2 eV, it fell short of all 14 measured coefficients, typically by a third."}, "notes": ["BoltzTraP2 interpolated the bands from 65 k-points that symmetry leaves distinct, and misses further points near the edges by about 3 meV.", "Each mass is that of one parabolic band with as many electrons and the same conductivity or Seebeck coefficient.", "The values without an axis are for grains of all orientations side by side.", "While one sign of carrier conducts, the coefficient depends on how the relaxation time changes with energy, and not on its length. The second set of values has scattering in proportion to the density of states, which in doped crystals missed measurements by more, nearly always falling short, and sometimes had the wrong sign.", "The highest power factor is sought among the dopings of 10¹⁷ to 10²¹ per cm³ that give the coefficient the carriers' own sign, and leave the Fermi level within 0.5 eV of the gap.", "Doping only moves the Fermi level in the static crystal's bands, which is crude at 10²¹ per cm³. Phonon drag and polarons are left out, and whether the crystal can be so doped or so heated isn't calculated.", "The remaining notes are on the crystal's structure and ground state.", "The gap of a halide in r²SCAN+rVV10 is typically 25 to 35% too narrow, by our tests."], "caution": "The crystal's structure or ground state is in some doubt; see the notes after the results.", "values": {"net_doping_per_cm3": [1e+18, 1e+19, 1e+20, 1e+21], "seebeck_coefficient_microvolt_per_K": {"300 K": [-626, -428, -236, -86], "600 K": [-719, -520, -324, -141], "900 K": [-763, -564, -367, -173]}, "seebeck_coefficient_with_scattering_by_density_of_states_microvolt_per_K": {"300 K": [-564, -366, -175, -28], "600 K": [-652, -454, -258, -76], "900 K": [-707, -508, -311, -120]}, "seebeck_coefficient_by_axis_microvolt_per_K": {"a": {"300 K": [-625, -427, -235, -83], "600 K": [-716, -517, -321, -137], "900 K": [-757, -559, -361, -166]}, "c": {"300 K": [-628, -431, -241, -100], "600 K": [-733, -535, -339, -158], "900 K": [-787, -589, -392, -201]}}, "conductivity_over_relaxation_time_1e18_per_ohm_m_s": {"300 K": [0.0093, 0.093, 0.9, 7.1], "600 K": [0.0067, 0.067, 0.66, 5.4], "900 K": [0.0047, 0.047, 0.46, 4.0]}, "conductivity_over_relaxation_time_by_axis_1e18_per_ohm_m_s": {"a": {"300 K": [0.012, 0.12, 1.1, 8.9], "600 K": [0.0084, 0.084, 0.82, 6.6], "900 K": [0.0058, 0.057, 0.56, 4.8]}, "c": {"300 K": [0.0044, 0.044, 0.43, 3.6], "600 K": [0.0034, 0.034, 0.34, 3.0], "900 K": [0.0026, 0.026, 0.26, 2.3]}}, "fermi_level_above_the_conduction_band_bottom_eV": {"300 K": [-0.13, -0.07, 0.0, 0.1], "600 K": [-0.32, -0.2, -0.08, 0.07], "900 K": [-0.54, -0.36, -0.18, 0.02]}, "conductivity_mass_in_electron_masses": {"300 K": [3.0, 3.0, 3.1, 4.0], "600 K": [4.2, 4.2, 4.3, 5.2], "900 K": [6.0, 6.0, 6.1, 7.1]}, "seebeck_mass_in_electron_masses": {"300 K": [2.8, 2.8, 2.8, 3.0], "600 K": [2.9, 2.9, 2.9, 2.8], "900 K": [2.7, 2.7, 2.7, 2.5]}, "highest_power_factor_over_relaxation_time_1e10_W_per_m_K2_s": {"300 K": 6.2, "600 K": 11, "900 K": 12}, "doping_at_that_power_factor_per_cm3": {"300 K": 4e+20, "600 K": 6e+20, "900 K": 8e+20}, "seebeck_coefficient_at_that_power_factor_microvolt_per_K": {"300 K": -144, "600 K": -175, "900 K": -192}, "gap_of_these_bands_eV": 2.86}, "structure": {"cell": {"a": 8.429, "c": 3.901}, "sites": [["W", "2a", 0, 0, 0], ["O", "2a", 0, 0, 0.4438], ["Cl", "8c", 0.0705, 0.7396, 0.9256]], "relaxed_in": "r²SCAN+rVV10", "starting_structure": "a measured one from the Crystallography Open Database"}, "ground_state": {"method": "r²SCAN+rVV10", "program": "dft", "energy_above_hull_meV_per_atom": 0, "magnetic_order": "none"}, "notes_on_the_results": {"notes": ["The bands are r²SCAN's, corrected by a fit to HSE06's own levels at 57 k-points. Near the edges the fit misses a point that is left out of it by about 2 meV, on average.", "The bands have a gap of 2.86 eV, against a gap of 2.08 eV in r²SCAN with spin–orbit coupling.", "Within 0.3 eV of their bottom, the conduction bands have minima at Γ (one valley).", "The remaining notes are on the crystal's structure and ground state.", "Learned potentials relaxed some other structures of this formula and put them higher, and DFT didn't calculate them, so one may still be lower."]}, "run_times": {"this_property": ["r²SCAN single point, 2 runs (6 atoms): 6 s (81 k-points) and 10 s (320 k-points) on 4 vCPUs (AMD EPYC).", "r²SCAN single point with band energies, 3 runs (6 atoms, 81 k-points): from 7 s (bands at 13 k-points) to 10 s (bands at 80 k-points) on 4 vCPUs (AMD EPYC), summing to 25 s.", "r²SCAN+SOC single point with band energies, 2 runs (6 atoms, 81 k-points): 8 s (bands at 50 k-points) and 9 s (bands at 55 k-points) on 16 vCPUs (AMD EPYC).", "r²SCAN+SOC single point with band energies, 2 runs (6 atoms, 81 k-points): 9 s (bands at 4 k-points) and 12 s (bands at 9 k-points) on 4 vCPUs (AMD EPYC).", "Gaussian-process model of a hybrid's correction to the bands, 3 runs: 1 to 2 s each on 4 vCPUs, summing to 4 s.", "HSE06+SOC single point with band energies, 2 runs (6 atoms, 45 k-points, light settings): 51 s (bands at 28 k-points) and 60 s (bands at 20 k-points) on 16 vCPUs (AMD EPYC).", "BoltzTraP2, band interpolation and Boltzmann transport (6 atoms, 20 bands, 65 irreducible k-points): 7 s on 4 vCPUs (Intel Xeon).", "BoltzTraP2, band interpolation and search for valleys (6 atoms, 20 bands, 65 irreducible k-points): 3 s on 4 vCPUs (Intel Xeon).", "Together these used 39 vCPU-minutes."]}}